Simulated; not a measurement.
{"material": "amorphous Si₀.₉Ba₀.₁O₁.₉ on InAlAs₂", "family": "amorphous insulators on silicon, germanium and other cubic channels", "design": {"channel": "InAlAs2", "host": "Si", "guest": "Ba", "share": 0.1, "nitrogen": 0}, "what": "one periodic stack of amorphous Si₀.₉Ba₀.₁O₁.₉ and InAlAs₂(001), with two interfaces", "formula": "Al24Ba5In24As40O113Si48", "method": "A stack is periodic, with two abrupt interfaces on InAlAs₂(001), and has no native oxide, interlayer, hydrogen or fixed charge. Both of the channel's faces end in Al and In. The insulator has just enough extra anions to take the electrons of the faces' cut bonds. The channel is an unstrained, ordered cell of eight atoms, and not a random alloy. The insulator was melted and quenched between the faces by the learned potential PET-MAD, with every mass set to 25 u, under restraints that keep the channel whole, its back bonds free of anions, the anions apart and the film unpolarised. Then r²SCAN relaxed it for up to about eight steps at one k-point, with the channel's inner planes held, and lined up the two sides by the potentials at their atoms. The insulator's edges are medians over 6 cells of the glass alone, which PET-MAD quenched and r²SCAN relaxed. They are from PBE0 with 1/ε∞ of exact exchange, in one snapshot of PET-MAD's zero-point and 300 K vibrations. The channel's edges are HSE06's at r²SCAN's lattice, with the valence edge raised as spin–orbit coupling raises r²SCAN's. The code is our DFT code, but for the channel's lattice and spin–orbit shift and the glass's ε∞, which are VASP's.", "check_against_measurements": {"summary": "This method failed its check, against internal photoemission from one group on 12 channels and photoemission from seven groups on silicon. Between channels, a change in the insulator's conduction edge over the channel's valence edge was 0.68 eV off (root mean square), where 0.5 was allowed and predicting no change gives 0.70. A change of insulator was 0.69 eV off for electrons, against 0.64, and 0.87 for holes, against 0.92. Without silica, both were about twice as far off as predicting no change. Against internal photoemission, the conduction edges of insulators other than silica lay 0.5 eV too low on silicon, on average, and 0.5 eV too high on germanium. Barriers for holes were 0.7 eV too high on average, and Al₂O₃'s and HfO₂'s on silicon 0.9 to 2.3 eV too high. Nine of the alloy channels weren't compared, SiGe among them. The channel's gap, which the barrier for electrons subtracts, is unchecked, as are the density, the permittivity and the bonds.", "properties": {}}, "caveats": ["The potential feels no long-range field, and it sets where the ions near the interface end up, and so the interface's dipole. Melting eight pairs again in r²SCAN moved their mean barriers by up to 0.7 eV, and the standard errors leave that out.", "A stack has a gap if r²SCAN gives it over 0.3 eV at its one k-point. The others are averaged in, and the mean is unsound if they are the majority.", "By our own rule, a cell is partly crystallised if its cations' strongest Bragg peak is over half a perfect crystal's. Glassy ones have 0.15 to 0.4 of it, and some lie between.", "The hybrid's gaps of these glasses can miss those of real films by about 2 eV either way. Silica's is 9.9 eV against a measured 8.9 (Afanas'ev and Stesmans, 2000)."], "this_stack": {"electron_barrier_ev": 1.913, "hole_barrier_ev": 5.003, "r2scan_gap_at_one_k_point_ev": 1.203}, "mean_of_all_stacks": {"electron_barrier_ev": 3.029, "hole_barrier_ev": 3.888, "percent_with_a_gap": 100.0}, "partly_crystallised": false, "strongest_bragg_peak_of_the_cations": 0.138, "mean_atom_of_the_channel_faces": {"bonds_to_insulator_anions": 2.188, "bonds_to_insulator_cations": 0.0, "bonds_along_the_face": 0.0, "share_with_under_four_bonds": 0.188}, "largest_force_left_ev_angstrom": 0.13, "quench_ps": 13.8, "structure_from_learned_potential": {"lattice_angstrom": [[11.771, 0.0, 0.0], [0.0, 11.771, 0.0], [0.0, 0.0, 33.828]], "sites_fractional": [["Al", 0.9613, 0.0321, 0.4424], ["In", 0.2573, 0.2553, 0.4111], ["Al", 0.9871, 0.4774, 0.4605], ["In", 0.2713, 0.7585, 0.4348], ["Al", 0.4993, 0.9496, 0.4647], ["In", 0.7466, 0.2626, 0.4411], ["Al", 0.541, 0.5186, 0.4351], ["In", 0.7721, 0.7601, 0.436], ["As", 0.0954, 0.3874, 0.3912], ["As", 0.4008, 0.107, 0.3908], ["As", 0.1076, 0.8879, 0.4015], ["As", 0.3953, 0.6223, 0.3921], ["As", 0.6091, 0.368, 0.3897], ["As", 0.8806, 0.1457, 0.3897], ["As", 0.6055, 0.8749, 0.3987], ["As", 0.9055, 0.6269, 0.3944], ["Al", 0.0024, 0.2567, 0.3464], ["In", 0.2479, 0.9989, 0.3498], ["Al", 0.0036, 0.7533, 0.3503], ["In", 0.2472, 0.4999, 0.3492], ["Al", 0.4962, 0.2439, 0.3471], ["In", 0.7442, 0.0002, 0.3521], ["Al", 0.5043, 0.7547, 0.3491], ["In", 0.7566, 0.5063, 0.3516], ["As", 0.1142, 0.125, 0.3045], ["As", 0.3858, 0.375, 0.3045], ["As", 0.1142, 0.625, 0.3045], ["As", 0.3858, 0.875, 0.3045], ["As", 0.6142, 0.125, 0.3045], ["As", 0.8858, 0.375, 0.3045], ["As", 0.6142, 0.625, 0.3045], ["As", 0.8858, 0.875, 0.3045], ["Al", 0.0, 0.0, 0.261], ["In", 0.25, 0.25, 0.261], ["Al", 0.0, 0.5, 0.261], ["In", 0.25, 0.75, 0.261], ["Al", 0.5, 0.0, 0.261], ["In", 0.75, 0.25, 0.261], ["Al", 0.5, 0.5, 0.261], ["In", 0.75, 0.75, 0.261], ["As", 0.1142, 0.375, 0.2175], ["As", 0.3858, 0.125, 0.2175], ["As", 0.1142, 0.875, 0.2175], ["As", 0.3858, 0.625, 0.2175], ["As", 0.6142, 0.375, 0.2175], ["As", 0.8858, 0.125, 0.2175], ["As", 0.6142, 0.875, 0.2175], ["As", 0.8858, 0.625, 0.2175], ["Al", 0.0, 0.25, 0.174], ["In", 0.25, 0.0, 0.174], ["Al", 0.0, 0.75, 0.174], ["In", 0.25, 0.5, 0.174], ["Al", 0.5, 0.25, 0.174], ["In", 0.75, 0.0, 0.174], ["Al", 0.5, 0.75, 0.174], ["In", 0.75, 0.5, 0.174], ["As", 0.1142, 0.125, 0.1305], ["As", 0.3858, 0.375, 0.1305], ["As", 0.1142, 0.625, 0.1305], ["As", 0.3858, 0.875, 0.1305], ["As", 0.6142, 0.125, 0.1305], ["As", 0.8858, 0.375, 0.1305], ["As", 0.6142, 0.625, 0.1305], ["As", 0.8858, 0.875, 0.1305], ["Al", 0.9992, 0.9994, 0.0896], ["In", 0.2492, 0.2556, 0.0868], ["Al", 0.9976, 0.5066, 0.0886], ["In", 0.2454, 0.755, 0.0892], ["Al", 0.5019, 0.0058, 0.086], ["In", 0.7396, 0.2608, 0.088], ["Al", 0.5068, 0.4948, 0.0892], ["In", 0.7468, 0.7602, 0.0855], ["As", 0.1161, 0.3884, 0.0463], ["As", 0.3976, 0.1483, 0.0383], ["As", 0.0921, 0.8599, 0.0476], ["As", 0.4036, 0.6384, 0.053], ["As", 0.5941, 0.3653, 0.0414], ["As", 0.8905, 0.1373, 0.0495], ["As", 0.6044, 0.88, 0.0414], ["As", 0.902, 0.6406, 0.044], ["Al", 0.9847, 0.2756, 0.006], ["In", 0.2383, 0.0049, 0.0309], ["Al", 0.037, 0.6701, 0.9827], ["In", 0.263, 0.5219, 0.0126], ["Al", 0.4053, 0.2499, 0.9674], ["In", 0.7406, 0.0265, 0.011], ["Al", 0.5072, 0.703, 0.9927], ["In", 0.7449, 0.505, 0.0211], ["O", 0.1034, 0.2848, 0.6674], ["O", 0.2281, 0.2918, 0.8734], ["O", 0.2561, 0.2319, 0.7245], ["Si", 0.6069, 0.509, 0.6702], ["O", 0.4738, 0.6695, 0.5358], ["Si", 0.7504, 0.0056, 0.4888], ["O", 0.8203, 0.8684, 0.7891], ["O", 0.7074, 0.3939, 0.4785], ["O", 0.4764, 0.8139, 0.9581], ["Si", 0.5562, 0.816, 0.9188], ["Si", 0.028, 0.5341, 0.5804], ["O", 0.5076, 0.5633, 0.7806], ["O", 0.7649, 0.52, 0.95], ["Si", 0.2645, 0.5139, 0.7005], ["O", 0.2981, 0.337, 0.4614], ["Si", 0.7933, 0.7709, 0.7554], ["O", 0.1902, 0.0051, 0.9709], ["O", 0.5322, 0.4453, 0.5552], ["O", 0.9618, 0.3334, 0.4732], ["O", 0.4805, 0.5111, 0.4816], ["O", 0.4077, 0.8282, 0.4772], ["O", 0.5285, 0.2453, 0.9401], ["O", 0.604, 0.4815, 0.7181], ["O", 0.9741, 0.7679, 0.8743], ["O", 0.8189, 0.2922, 0.7585], ["O", 0.6862, 0.0412, 0.6774], ["O", 0.5279, 0.4112, 0.6514], ["O", 0.5134, 0.4471, 0.9127], ["O", 0.2657, 0.4534, 0.526], ["Si", 0.4088, 0.4905, 0.9385], ["Si", 0.2288, 0.8411, 0.7916], ["O", 0.1546, 0.8532, 0.7044], ["O", 0.8786, 0.9304, 0.9157], ["O", 0.7349, 0.0538, 0.875], ["O", 0.6256, 0.1933, 0.7397], ["Si", 0.8945, 0.46, 0.9494], ["Si", 0.252, 0.757, 0.7104], ["O", 0.8077, 0.7633, 0.4963], ["O", 0.8477, 0.4331, 0.8367], ["O", 0.3626, 0.7697, 0.6824], ["Si", 0.4273, 0.782, 0.8424], ["O", 0.9483, 0.449, 0.5557], ["O", 0.4522, 0.072, 0.5615], ["Si", 0.5372, 0.5496, 0.5226], ["O", 0.9976, 0.9547, 0.7519], ["O", 0.1665, 0.6636, 0.8739], ["Si", 0.1704, 0.3623, 0.6331], ["O", 0.6999, 0.6864, 0.7761], ["O", 0.1323, 0.1085, 0.9039], ["Si", 0.1278, 0.2127, 0.7062], ["O", 0.476, 0.8465, 0.8812], ["O", 0.1401, 0.2656, 0.516], ["O", 0.9272, 0.8142, 0.6394], ["O", 0.5669, 0.8471, 0.6658], ["O", 0.6272, 0.9405, 0.4906], ["Si", 0.2894, 0.3341, 0.7536], ["O", 0.426, 0.3631, 0.7547], ["O", 0.7066, 0.2821, 0.6631], ["Si", 0.6396, 0.9228, 0.6974], ["Ba", 0.9675, 0.6421, 0.6793], ["O", 0.6543, 0.6644, 0.988], ["Si", 0.9283, 0.3475, 0.7374], ["Si", 0.3745, 0.7586, 0.5196], ["O", 0.5226, 0.7713, 0.8093], ["O", 0.8407, 0.9529, 0.4559], ["O", 0.7797, 0.7812, 0.5766], ["Si", 0.8078, 0.3732, 0.6551], ["O", 0.7602, 0.0812, 0.9549], ["O", 0.2558, 0.486, 0.8355], ["O", 0.3536, 0.846, 0.5539], ["O", 0.9471, 0.6306, 0.5998], ["Si", 0.8867, 0.9827, 0.7774], ["O", 0.5665, 0.2372, 0.5227], ["Si", 0.1568, 0.1229, 0.9508], ["Ba", 0.2481, 0.8152, 0.9352], ["O", 0.885, 0.372, 0.9869], ["O", 0.9909, 0.5505, 0.9575], ["O", 0.8936, 0.388, 0.6931], ["O", 0.6728, 0.5762, 0.5207], ["O", 0.195, 0.6342, 0.6989], ["O", 0.0252, 0.7889, 0.9506], ["Si", 0.5771, 0.2844, 0.6436], ["O", 0.7137, 0.1646, 0.8103], ["O", 0.0019, 0.5948, 0.8253], ["Si", 0.563, 0.3194, 0.9001], ["O", 0.299, 0.5247, 0.9114], ["O", 0.8105, 0.0678, 0.7503], ["O", 0.7284, 0.8461, 0.7206], ["Si", 0.7574, 0.997, 0.918], ["O", 0.2576, 0.4403, 0.6615], ["Si", 0.1916, 0.5643, 0.5135], ["Si", 0.0606, 0.7036, 0.8448], ["O", 0.2857, 0.1892, 0.9403], ["O", 0.074, 0.202, 0.9751], ["O", 0.8249, 0.724, 0.9347], ["Si", 0.744, 0.1809, 0.7634], ["Si", 0.826, 0.3504, 0.8748], ["O", 0.0319, 0.256, 0.738], ["Si", 0.589, 0.1155, 0.7016], ["Si", 0.4852, 0.4837, 0.7422], ["Ba", 0.4704, 0.1273, 0.8145], ["O", 0.7008, 0.3428, 0.8939], ["O", 0.2797, 0.7554, 0.7579], ["O", 0.7444, 0.1387, 0.4834], ["O", 0.1109, 0.5414, 0.4768], ["Ba", 0.5673, 0.8951, 0.5729], ["O", 0.2246, 0.2772, 0.6037], ["O", 0.8724, 0.5475, 0.4807], ["O", 0.5757, 0.261, 0.5978], ["O", 0.0139, 0.1107, 0.4823], ["O", 0.4335, 0.5982, 0.9656], ["O", 0.8999, 0.7049, 0.7418], ["O", 0.7401, 0.3491, 0.5582], ["Si", 0.2547, 0.1652, 0.8894], ["O", 0.5413, 0.9977, 0.7234], ["O", 0.8009, 0.9659, 0.5325], ["O", 0.5516, 0.6323, 0.6621], ["O", 0.6172, 0.6905, 0.9133], ["O", 0.6545, 0.9075, 0.9249], ["O", 0.9364, 0.2339, 0.5446], ["O", 0.8718, 0.2251, 0.8637], ["O", 0.5241, 0.7379, 0.7319], ["O", 0.0842, 0.4647, 0.618], ["Si", 0.4975, 0.7401, 0.6849], ["O", 0.2184, 0.4456, 0.7397], ["Si", 0.2766, 0.5799, 0.8687], ["O", 0.4439, 0.0765, 0.4829], ["Si", 0.0097, 0.236, 0.5021], ["O", 0.3224, 0.8583, 0.8263], ["Si", 0.8095, 0.121, 0.8426], ["O", 0.0627, 0.3791, 0.8294], ["O", 0.1822, 0.6612, 0.9884], ["Si", 0.2643, 0.3263, 0.5061], ["O", 0.337, 0.0823, 0.8687], ["O", 0.3615, 0.395, 0.971], ["Si", 0.5649, 0.6883, 0.7741], ["O", 0.3937, 0.5461, 0.7131], ["O", 0.1235, 0.0751, 0.703], ["O", 0.5127, 0.191, 0.6719], ["O", 0.8777, 0.3372, 0.6165], ["O", 0.1155, 0.7896, 0.8125], ["O", 0.2061, 0.9615, 0.7692], ["O", 0.671, 0.5932, 0.4451], ["Si", 0.91, 0.7674, 0.5965], ["Si", 0.1186, 0.9644, 0.7307], ["O", 0.3478, 0.2368, 0.5288], ["O", 0.9579, 0.4546, 0.7659], ["O", 0.2567, 0.2934, 0.7978], ["O", 0.9128, 0.3958, 0.9086], ["Ba", 0.2322, 0.0871, 0.5702], ["Si", 0.4584, 0.1509, 0.5227], ["Si", 0.1973, 0.3615, 0.8341], ["Si", 0.7146, 0.6498, 0.9445], ["Si", 0.6044, 0.3271, 0.5557], ["Si", 0.9267, 0.803, 0.9177], ["O", 0.123, 0.5957, 0.554], ["O", 0.7391, 0.4973, 0.6552], ["O", 0.9058, 0.0483, 0.8195], ["O", 0.3825, 0.6604, 0.8578], ["Si", 0.7394, 0.5259, 0.4817], ["O", 0.5093, 0.2708, 0.8611], ["Si", 0.8399, 0.8318, 0.5343], ["O", 0.9676, 0.8231, 0.5559], ["Si", 0.8732, 0.3384, 0.567], ["Si", 0.9648, 0.4667, 0.8137], ["O", 0.2682, 0.6789, 0.5016]]}, "structure_after_r2scan": {"lattice_angstrom": [[11.771, 0.0, 0.0], [0.0, 11.771, 0.0], [0.0, 0.0, 33.828]], "sites_fractional": [["Al", 0.964, 0.0103, 0.4388], ["In", 0.2514, 0.2463, 0.4095], ["Al", 0.9932, 0.4463, 0.4575], ["In", 0.2679, 0.7465, 0.4323], ["Al", 0.5032, 0.9224, 0.4621], ["In", 0.7499, 0.2463, 0.4394], ["Al", 0.5422, 0.5105, 0.4309], ["In", 0.7753, 0.749, 0.4323], ["As", 0.0909, 0.3794, 0.3908], ["As", 0.4021, 0.1078, 0.3901], ["As", 0.1089, 0.8794, 0.3997], ["As", 0.3939, 0.6158, 0.39], ["As", 0.6136, 0.3582, 0.3879], ["As", 0.882, 0.1344, 0.3888], ["As", 0.6044, 0.8638, 0.3972], ["As", 0.908, 0.6217, 0.3907], ["Al", 0.9973, 0.2506, 0.3455], ["In", 0.2497, 0.9996, 0.3494], ["Al", 0.0011, 0.752, 0.3485], ["In", 0.243, 0.4958, 0.3488], ["Al", 0.4934, 0.2432, 0.346], ["In", 0.7407, 0.9961, 0.3518], ["Al", 0.5009, 0.7509, 0.3478], ["In", 0.755, 0.5036, 0.3509], ["As", 0.1142, 0.125, 0.3045], ["As", 0.3858, 0.375, 0.3045], ["As", 0.1142, 0.625, 0.3045], ["As", 0.3858, 0.875, 0.3045], ["As", 0.6142, 0.125, 0.3045], ["As", 0.8858, 0.375, 0.3045], ["As", 0.6142, 0.625, 0.3045], ["As", 0.8858, 0.875, 0.3045], ["Al", 0.0, 0.0, 0.261], ["In", 0.25, 0.25, 0.261], ["Al", 0.0, 0.5, 0.261], ["In", 0.25, 0.75, 0.261], ["Al", 0.5, 0.0, 0.261], ["In", 0.75, 0.25, 0.261], ["Al", 0.5, 0.5, 0.261], ["In", 0.75, 0.75, 0.261], ["As", 0.1142, 0.375, 0.2175], ["As", 0.3858, 0.125, 0.2175], ["As", 0.1142, 0.875, 0.2175], ["As", 0.3858, 0.625, 0.2175], ["As", 0.6142, 0.375, 0.2175], ["As", 0.8858, 0.125, 0.2175], ["As", 0.6142, 0.875, 0.2175], ["As", 0.8858, 0.625, 0.2175], ["Al", 0.0, 0.25, 0.174], ["In", 0.25, 0.0, 0.174], ["Al", 0.0, 0.75, 0.174], ["In", 0.25, 0.5, 0.174], ["Al", 0.5, 0.25, 0.174], ["In", 0.75, 0.0, 0.174], ["Al", 0.5, 0.75, 0.174], ["In", 0.75, 0.5, 0.174], ["As", 0.1142, 0.125, 0.1305], ["As", 0.3858, 0.375, 0.1305], ["As", 0.1142, 0.625, 0.1305], ["As", 0.3858, 0.875, 0.1305], ["As", 0.6142, 0.125, 0.1305], ["As", 0.8858, 0.375, 0.1305], ["As", 0.6142, 0.625, 0.1305], ["As", 0.8858, 0.875, 0.1305], ["Al", 0.0026, 0.9958, 0.0888], ["In", 0.2521, 0.2513, 0.0864], ["Al", 0.9986, 0.5035, 0.0875], ["In", 0.245, 0.7546, 0.0886], ["Al", 0.5049, 0.0008, 0.0855], ["In", 0.7412, 0.2581, 0.0877], ["Al", 0.5062, 0.4938, 0.0882], ["In", 0.7477, 0.7574, 0.0858], ["As", 0.1072, 0.3726, 0.045], ["As", 0.3989, 0.149, 0.0336], ["As", 0.0914, 0.8562, 0.0443], ["As", 0.397, 0.6308, 0.0489], ["As", 0.5913, 0.3581, 0.0403], ["As", 0.8857, 0.1277, 0.048], ["As", 0.5993, 0.8667, 0.0399], ["As", 0.9021, 0.635, 0.0399], ["Al", 0.9837, 0.2549, 0.0026], ["In", 0.2411, 0.0002, 0.0282], ["Al", 0.0243, 0.6422, 0.9759], ["In", 0.2549, 0.5035, 0.012], ["Al", 0.3966, 0.24, 0.9605], ["In", 0.7391, 0.0106, 0.01], ["Al", 0.5022, 0.6906, 0.989], ["In", 0.7397, 0.5004, 0.0204], ["O", 0.0881, 0.2616, 0.663], ["O", 0.1895, 0.2749, 0.8698], ["O", 0.2357, 0.2091, 0.7209], ["Si", 0.5846, 0.4774, 0.6657], ["O", 0.4782, 0.6543, 0.5342], ["Si", 0.7519, 0.9843, 0.4859], ["O", 0.8, 0.8499, 0.7821], ["O", 0.7039, 0.3796, 0.4747], ["O", 0.481, 0.8037, 0.9542], ["Si", 0.5493, 0.794, 0.913], ["Si", 0.0198, 0.5065, 0.5762], ["O", 0.4957, 0.5386, 0.7762], ["O", 0.7537, 0.4964, 0.9443], ["Si", 0.2462, 0.4908, 0.6968], ["O", 0.2922, 0.3177, 0.4614], ["Si", 0.7798, 0.7486, 0.7496], ["O", 0.2073, 0.9824, 0.9659], ["O", 0.5326, 0.4292, 0.5494], ["O", 0.9571, 0.3048, 0.4705], ["O", 0.4817, 0.5054, 0.4773], ["O", 0.4073, 0.8046, 0.4757], ["O", 0.5131, 0.2352, 0.9295], ["O", 0.5816, 0.4489, 0.7133], ["O", 0.9534, 0.7434, 0.8678], ["O", 0.7965, 0.2672, 0.7544], ["O", 0.669, 0.0089, 0.6688], ["O", 0.507, 0.3801, 0.646], ["O", 0.5016, 0.4427, 0.9065], ["O", 0.2649, 0.4269, 0.5267], ["Si", 0.398, 0.4841, 0.9337], ["Si", 0.2169, 0.8261, 0.7864], ["O", 0.1405, 0.8334, 0.6974], ["O", 0.8701, 0.909, 0.9102], ["O", 0.7379, 0.0507, 0.8725], ["O", 0.61, 0.1664, 0.73], ["Si", 0.8822, 0.434, 0.9432], ["Si", 0.2331, 0.7338, 0.7054], ["O", 0.8236, 0.7429, 0.4922], ["O", 0.8296, 0.4388, 0.8301], ["O", 0.3452, 0.7431, 0.6776], ["Si", 0.415, 0.7611, 0.8359], ["O", 0.9382, 0.4248, 0.5503], ["O", 0.46, 0.0456, 0.5559], ["Si", 0.5411, 0.5366, 0.5185], ["O", 0.9813, 0.9291, 0.746], ["O", 0.151, 0.6455, 0.8674], ["Si", 0.1622, 0.3339, 0.6294], ["O", 0.6882, 0.6593, 0.7684], ["O", 0.118, 0.0856, 0.9027], ["Si", 0.108, 0.1902, 0.7022], ["O", 0.4552, 0.8128, 0.8777], ["O", 0.1338, 0.2438, 0.5151], ["O", 0.9157, 0.7808, 0.6381], ["O", 0.5505, 0.8143, 0.6598], ["O", 0.6309, 0.9144, 0.4887], ["Si", 0.266, 0.3118, 0.7505], ["O", 0.4034, 0.3388, 0.7512], ["O", 0.6882, 0.2511, 0.6553], ["Si", 0.6233, 0.8923, 0.6906], ["Ba", 0.9479, 0.603, 0.6763], ["O", 0.6465, 0.6441, 0.9832], ["Si", 0.9052, 0.3231, 0.7332], ["Si", 0.3725, 0.7364, 0.5181], ["O", 0.5167, 0.7495, 0.8046], ["O", 0.8385, 0.9353, 0.4508], ["O", 0.7781, 0.7573, 0.572], ["Si", 0.7878, 0.345, 0.6498], ["O", 0.7427, 0.0513, 0.9517], ["O", 0.2354, 0.4641, 0.8307], ["O", 0.3477, 0.8251, 0.5519], ["O", 0.9391, 0.6018, 0.5964], ["Si", 0.8703, 0.9621, 0.7708], ["O", 0.5553, 0.222, 0.5147], ["Si", 0.1575, 0.0976, 0.9487], ["Ba", 0.248, 0.7807, 0.9374], ["O", 0.8845, 0.3418, 0.9785], ["O", 0.9775, 0.5276, 0.9484], ["O", 0.8712, 0.3574, 0.6881], ["O", 0.6771, 0.5625, 0.516], ["O", 0.1768, 0.6108, 0.6936], ["O", 0.0178, 0.7626, 0.9435], ["Si", 0.5583, 0.2555, 0.6362], ["O", 0.6898, 0.1296, 0.8026], ["O", 0.9965, 0.5856, 0.8133], ["Si", 0.5428, 0.3154, 0.8911], ["O", 0.2903, 0.5181, 0.9051], ["O", 0.796, 0.045, 0.7416], ["O", 0.7136, 0.8168, 0.7131], ["Si", 0.7496, 0.9767, 0.9129], ["O", 0.2441, 0.4163, 0.658], ["Si", 0.1923, 0.5377, 0.5124], ["Si", 0.0469, 0.6892, 0.8389], ["O", 0.2766, 0.1753, 0.9337], ["O", 0.0787, 0.1708, 0.9765], ["O", 0.8129, 0.7036, 0.9297], ["Si", 0.7238, 0.153, 0.7564], ["Si", 0.8067, 0.344, 0.8651], ["O", 0.0104, 0.2338, 0.7332], ["Si", 0.5728, 0.085, 0.6931], ["Si", 0.4658, 0.4582, 0.7391], ["Ba", 0.4477, 0.1228, 0.8086], ["O", 0.6795, 0.3329, 0.8812], ["O", 0.2586, 0.7342, 0.7528], ["O", 0.7391, 0.117, 0.4805], ["O", 0.1146, 0.5118, 0.4751], ["Ba", 0.5705, 0.8673, 0.5693], ["O", 0.223, 0.2472, 0.602], ["O", 0.8761, 0.5233, 0.4721], ["O", 0.5612, 0.2402, 0.5901], ["O", 0.0136, 0.0857, 0.4798], ["O", 0.421, 0.5952, 0.9591], ["O", 0.8905, 0.6883, 0.7365], ["O", 0.7327, 0.321, 0.5518], ["Si", 0.2312, 0.1509, 0.8849], ["O", 0.5249, 0.9687, 0.7155], ["O", 0.8091, 0.9442, 0.5284], ["O", 0.5297, 0.601, 0.6576], ["O", 0.6087, 0.6681, 0.9082], ["O", 0.6449, 0.8886, 0.9084], ["O", 0.929, 0.2077, 0.5419], ["O", 0.8516, 0.226, 0.846], ["O", 0.508, 0.711, 0.7273], ["O", 0.0756, 0.4323, 0.6121], ["Si", 0.4793, 0.7106, 0.6806], ["O", 0.1961, 0.4225, 0.7353], ["Si", 0.2609, 0.5626, 0.8619], ["O", 0.4446, 0.0502, 0.4778], ["Si", 0.0062, 0.2095, 0.5004], ["O", 0.32, 0.8462, 0.8172], ["Si", 0.7949, 0.1074, 0.835], ["O", 0.0394, 0.3664, 0.8206], ["O", 0.1685, 0.6317, 0.9832], ["Si", 0.2593, 0.3006, 0.506], ["O", 0.309, 0.0769, 0.8585], ["O", 0.3526, 0.3852, 0.9644], ["Si", 0.5529, 0.6635, 0.7696], ["O", 0.3746, 0.5225, 0.7102], ["O", 0.1027, 0.0534, 0.6974], ["O", 0.4956, 0.1557, 0.6621], ["O", 0.8633, 0.3161, 0.6119], ["O", 0.1045, 0.7821, 0.8092], ["O", 0.1927, 0.9431, 0.7619], ["O", 0.6747, 0.5813, 0.4407], ["Si", 0.9044, 0.7393, 0.5943], ["Si", 0.1019, 0.9418, 0.7248], ["O", 0.3398, 0.2022, 0.5254], ["O", 0.9328, 0.4373, 0.7582], ["O", 0.2308, 0.2718, 0.7942], ["O", 0.8928, 0.3738, 0.9006], ["Ba", 0.2429, 0.0496, 0.5702], ["Si", 0.4563, 0.1254, 0.5174], ["Si", 0.1709, 0.3434, 0.8298], ["Si", 0.7051, 0.6264, 0.9399], ["Si", 0.5966, 0.3069, 0.5488], ["Si", 0.9156, 0.7805, 0.9126], ["O", 0.1152, 0.5706, 0.5508], ["O", 0.7165, 0.4676, 0.6501], ["O", 0.8897, 0.0324, 0.8116], ["O", 0.3615, 0.638, 0.8434], ["Si", 0.7422, 0.5102, 0.4767], ["O", 0.4808, 0.2758, 0.852], ["Si", 0.846, 0.8098, 0.5314], ["O", 0.9691, 0.7979, 0.5556], ["Si", 0.8643, 0.3136, 0.5626], ["Si", 0.9467, 0.4596, 0.8058], ["O", 0.2691, 0.6522, 0.5013]]}, "definitions": "The barrier for holes is the channel's valence edge less the insulator's, and that for electrons is the insulator's conduction edge less the channel's. By our own rule, the glass's valence edge passes over one filled level for every 20 anions, which in oxides usually puts it 0.2 to 0.7 eV under the highest, and with nitrogen can put it further. Its conduction edge passes over up to as many empty levels that are spread over fewer than ten atoms.", "run_times": ["r²SCAN and HSE06 on the channel's crystal in our DFT code (8 atoms): 322 s on 16 vCPUs (Intel Xeon).", "melt, quench and vibrations of the glass with PET-MAD, 6 runs (113 atoms): 2,093 to 2,197 s each on 4 vCPUs (AMD EPYC).", "r²SCAN relaxation of the glass in our DFT code, 6 runs (113 atoms): 228 to 357 s each on 16 vCPUs (AMD EPYC, Intel Xeon).", "levels of the glass in our DFT code, once with HSE06 and twice with dielectric-dependent PBE0, 6 runs (113 atoms): 229 to 503 s each on 16 vCPUs (AMD EPYC, Intel Xeon).", "melt and quench of the insulator on the channel with PET-MAD, 10 runs (254 atoms): 744 to 1,403 s each on 16 vCPUs (AMD EPYC, Intel Xeon).", "r²SCAN relaxation of the stack in our DFT code, 10 runs (254 atoms): 277 to 635 s each on 16 vCPUs (AMD EPYC, Intel Xeon)."]}